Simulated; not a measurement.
{"step": "CH3CH2CHC* → CH3CHCHC* + H*", "face": "Rh(100)", "about": "Part of a network of reactions for the thermal atomic layer deposition of Rh on itself. The slab was cut from the crystal at rev-vdW-DF2's lattice (a = 3.811 Å), and is 7.6 Å thick, with its lowest 60% of atoms held. In rev-vdW-DF2 its surface energy is 14% above that of the lowest face that was tried, (111). In rev-vdW-DF2's tests of this slab with Cl, CO and an adatom, a finer k-mesh than the energies' moved an energy of adsorption by up to 0.01 eV (0.6%), a wider cell (where the site was the same) by 0.007 eV (0.4%), and more held layers by 0.02 eV (1.1%), where the percentages are of those energies' mean size.", "method": "Plane-wave PAW DFT in our DFT code. rev-vdW-DF2 made the structures and vibrations, from starts that learned potentials proposed, and r²SCAN+rVV10, optB88-vdW and RPBE are single points on those structures. optB88-vdW is close kin to rev-vdW-DF2, so their agreement shows little, and RPBE has no dispersion, so it binds large fragments too weakly. A star marks what is adsorbed. Each fragment is alone in its cell on a clean face, where a film that grows is crowded and rough. Energies are electronic, with no zero-point energy unless they say so. The slab is Rh80, with its lowest 48 atoms held, in a cell of 1.16 nm² by 25 Å, with a dipole correction. Its k-mesh is 2×2 shifted for structures and 3×3 for energies, which are extrapolated from a Gaussian smearing of 0.2 eV. Each energy had a search for lower electronic states. rev-vdW-DF2's also tested for a magnet, and the other methods have spin only where it found one. Wavenumbers are with the slab held still, so by the reduced mass the stretch of a bond to one of its atoms is too low, by up to about half where that atom is much the lighter. Reactants and products are each at their lowest found, and apart, from runs that aren't among those timed here. Atoms count as bonded within 1.22 times the sum of their covalent radii plus 0.1 Å, and hollows of different stacking aren't told apart.", "search": "The learned potential PET-MAD began 18 scans and 40 guesses with the bonds half made, and refined the lowest, which it also tried at 24 other places. Another learned potential climbed from 32 copies of the lowest tops. DFT tried 3 of the lowest paths, and a lower one may exist. Moves between sites and conformers are taken to be faster than the step. One calculator jumped between all these structures, which is the likely cause of any warning on its trajectory's energy.", "known_errors": ["Against 15 barriers of small molecules on Ru, Rh, Ir and NiAl, derived from measurements (three are those of functionals that match molecular beams, one of them RPBE), the mean absolute error was 0.41 eV (46% of the mean size) in rev-vdW-DF2, 0.50 (55%) in r²SCAN+rVV10, 0.35 (39%) in optB88-vdW and 0.16 (18%) in RPBE. On average rev-vdW-DF2 put the 7 from the gas 0.56 eV (77%) too low, the 5 splittings on the surface 0.29 eV (31%) too low and the 3 recombinations 0.28 eV (22%) too high. In rev-vdW-DF2, 29 differences between them of over 0.2 eV (0.87 on average) were 58% off, and 86% had the right sign. So rev-vdW-DF2 missed our pass mark (0.2 eV and 25%, with differences under 50% off and 85% right in sign). RPBE met it. Trends between faces are barely tested. No measured case had a halogen, a precursor or a large ligand, or was on Mo or a silicide.", "A random 162 steps were searched again on PET-MAD alone, about three times as hard and from another seed. In rev-vdW-DF2 its top was over 0.1 eV lower (about 14% of a typical barrier) in 24, and that much higher in 11. Only 10 of the lower ones were converged saddles that lead to the products, and those were at most 0.5 eV lower.", "As a test of the program alone, VASP made r²SCAN+rVV10 single points on the same structures for 1099 steps of smaller fragments without spin. Its barriers differed from our DFT code's by a mean 0.004 eV (0.6% of their mean size), and by at most 0.03."], "outcome": "The top is a saddle that was converged on DFT's forces, with a negative curvature along its mode. DFT relaxations from its two sides gave the structures before and after it. Those could stop at 0.05 eV/Å, so either may be a shelf and no true minimum.", "top_above_the_reactants_eV": {"rev-vdW-DF2": 0.47, "r²SCAN+rVV10": 0.42, "optB88-vdW": 0.55, "RPBE": 0.6, "range": "0.18 eV, 35% of their mean size (0.13 eV without RPBE)"}, "reaction_energy_eV": {"rev-vdW-DF2": -0.16, "r²SCAN+rVV10": -0.27, "optB88-vdW": -0.11, "RPBE": 0.01, "range": "0.28 eV, 204% of their mean size (0.16 eV without RPBE)", "signs": "too near zero to tell"}, "rates": {"about": "By transition-state theory, at kT/h over the highest in free energy of the top and the two sides, with no tunnelling, diffusion or count of equivalent paths. Where two fragments meet, a constant is per site, and is to be multiplied by both coverages. The adsorbate's atoms vibrate harmonically on a rigid slab, with imaginary modes and those under 50 cm⁻¹ raised to that, which understates the entropy of what is loosely bound.", "°C": [200, 300, 400], "forward": {"rev-vdW-DF2_zero_point_change_to_the_top_eV": -0.14, "rev-vdW-DF2_prefactor_over_the_top_at_300_°C_per_s": "3.5e+12", "log10_rate_constant_per_s": {"rev-vdW-DF2": [9.0, 9.6, 10.1], "r²SCAN+rVV10": [9.5, 10.1, 10.5], "optB88-vdW": [8.1, 8.9, 9.5], "RPBE": [7.5, 8.5, 9.1], "range": [2.0, 1.6, 1.4], "range_without_RPBE": [1.4, 1.2, 1.0]}}, "backward": {"rev-vdW-DF2_zero_point_change_to_the_top_eV": 0.0, "rev-vdW-DF2_prefactor_over_the_top_at_300_°C_per_s": "4.0e+12", "log10_rate_constant_per_s": {"rev-vdW-DF2": [5.9, 7.1, 7.9], "r²SCAN+rVV10": [5.2, 6.5, 7.5], "optB88-vdW": [5.6, 6.8, 7.7], "RPBE": [6.3, 7.4, 8.2], "range": [1.1, 0.9, 0.7], "range_without_RPBE": [0.7, 0.6, 0.4]}}}, "in_rev-vdW-DF2": {"apart": {"CH3CH2CHC*": "C to 4 Rh; C to 1 Rh", "CH3CHCHC*": "C to 4 Rh; C to 1 Rh (×2)", "H*": "H to 2 Rh"}, "along_the_path": {"before": {"eV_against_the_top_on_the_structures_mesh": -0.45, "parting_C4–H6_Å": 1.11, "bonded": "C to 4 Rh; C to 1 Rh"}, "top": {"eV_against_the_top_on_the_structures_mesh": 0.0, "parting_C4–H6_Å": 1.38, "bonded": "C to 4 Rh; C to 1 Rh (×2); H to 1 Rh"}, "after": {"eV_against_the_top_on_the_structures_mesh": -0.51, "parting_C4–H6_Å": 2.79, "bonded": "C to 4 Rh; C to 1 Rh (×2); H to 3 Rh"}}, "at_the_top": {"bonds_to_the_slab_Å": {"C1–Rh(s)": [2.01, 2.03, 2.24, 2.28], "C2–Rh(s)": [2.17], "C4–Rh(s)": [2.31], "H6–Rh(s)": [1.76]}, "own_bonds_Å": {"C1–C2": 1.43, "C2–C4": 1.48, "C4–H6": 1.38, "C4–C7": 1.51}, "bader_charge_e": -0.31, "bader_charges_e": {"C1": -0.39, "C2": -0.08, "C4": -0.05, "C7": 0.04}, "work_function_eV": {"clean": 5.37, "with_it": 4.65}, "d_band_centre_of_the_bonded_atoms_when_clean_eV": -1.69, "largest_move_of_a_slab_atom_Å": 0.24, "wavenumbers_cm-1": "498i 58 129 186 203 235 291 351 425 454 575 634 827 898 1000 1063 1114 1141 1171 1257 1327 1360 1426 1441 1498 2943 2976 2982 3010 3031", "structure_Å": "C1 0.00 0.00 1.02; C2 0.34 -0.95 2.03; H3 -0.43 -1.54 2.55; C4 1.74 -1.14 2.45; H5 2.27 -0.19 2.61; H6 2.62 -1.49 1.45; C7 2.00 -2.20 3.50; H8 1.49 -3.14 3.24; H9 1.62 -1.86 4.48; H10 3.07 -2.41 3.60; Rh(s) -1.38 -1.52 0.02; Rh(s) -1.35 1.16 0.09; Rh(s) 1.35 -1.60 0.23; Rh(s) 1.34 1.18 0.06"}}, "run_times": ["a search for a fragment's poses with the learned potential PET-MAD (90 atoms): 754 s on 16 vCPUs (Intel Xeon).", "a search for a step's saddles with the learned potential PET-MAD (90 atoms): 1,731 s on 16 vCPUs (Intel Xeon).", "rev-vdW-DF2 search for a saddle and its ends in our DFT code, with the learned potential PET-MAD choosing the steps (90 atoms): 2,755 s on 16 vCPUs (Intel Xeon).", "rev-vdW-DF2 relaxation of a slab in our DFT code (80 atoms): 67 s on 16 vCPUs (Intel Xeon).", "rev-vdW-DF2 single point on a slab in our DFT code, with a search for lower electronic states, 3 runs (80 to 90 atoms): 36 to 541 s each on 16 vCPUs (AMD EPYC, Intel Xeon).", "r²SCAN+rVV10 single point on a slab in our DFT code, with a search for lower electronic states, 2 runs (80 to 90 atoms): 157 to 244 s each on 16 vCPUs (AMD EPYC).", "optB88-vdW single point on a slab in our DFT code, with a search for lower electronic states, 2 runs (80 to 90 atoms): 88 to 129 s each on 16 vCPUs (Intel Xeon).", "RPBE single point on a slab in our DFT code, with a search for lower electronic states, 2 runs (80 to 90 atoms): 49 to 153 s each on 16 vCPUs (AMD EPYC, Intel Xeon).", "searches for saddles and their ends with a learned potential, and not DFT (90 atoms): 30 s on one shared H100.", "rev-vdW-DF2 force constants of an adsorbate by finite differences in our DFT code, 2 runs (90 atoms): 562 to 715 s each on 16 vCPUs (AMD EPYC)."]}